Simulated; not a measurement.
{"formula": "In2HfF6", "space_group": "P-3m1", "property": "dielectric response", "method": {"name": "r²SCAN perturbation theory for the field, and r²SCAN+rVV10 finite displacements for the vibrations, at 0 K", "program": "dft", "known_error": "In our tests against measurements, in r²SCAN, electronic permittivities under 5, in transition metals' compounds, were typically 10% off (4 crystals), and static ones under 20 were 4% off (85, mostly measured at room temperature)."}, "notes": ["In our tests on crystals that have gaps under 1.5 eV and no Pb or Bi, the electronic permittivity was up to 40% off.", "The indices and the reflectance, at normal incidence, hold well below the gap and above the vibrations, and the polarisability is by Clausius and Mossotti's relation. A single permittivity is a mean over directions, and the single index and the reflectance follow from the mean electronic permittivity. The principal indices are listed lowest first, and the birefringence is their spread.", "Tensors have x along a and y in the plane of a and b, and a Born tensor is that of the atom at its site's listed position, with a row for each direction of the field.", "The listed frequencies are harmonic, at Γ and transverse, with each degenerate set given once, and a negative one is imaginary. Stability away from Γ wasn't calculated.", "The values leave out spin–orbit coupling."], "caution": "Some of these results are doubtful; see the notes after them.", "values": {"static_permittivity": 9.99, "electronic_permittivity": 3.84, "ionic_permittivity": 6.15, "refractive_index": 1.96, "principal_refractive_indices": [1.634, 2.102, 2.102], "birefringence": 0.468, "reflectance_below_the_gap": 0.105, "electronic_polarisability_Å3_per_formula_unit": 21.0, "static_permittivity_tensor": [[10.7, 0, 0], [0, 10.7, 0], [0, 0, 8.47]], "electronic_permittivity_tensor": [[4.42, 0, 0], [0, 4.42, 0], [0, 0, 2.67]], "born_charges_e": [{"site": "In", "mean": 1.85, "tensor": [[1.66, 0, 0], [0, 1.66, 0], [0, 0, 2.22]]}, {"site": "Hf", "mean": 5.53, "tensor": [[5.47, 0, 0], [0, 5.47, 0], [0, 0, 5.66]]}, {"site": "F", "mean": -1.54, "tensor": [[-1.84, 0.64, -1.38], [0.64, -1.09, 0.79], [-1.01, 0.58, -1.68]]}], "infrared_active_frequencies_cm-1": [78, 134, 148, 184, 193, 444, 470], "permittivity_that_each_adds": [1.8, 1.02, 1.26, 0.24, 0.18, 1.16, 0.5], "other_optical_frequencies_cm-1": [-23, 29, 89, 95, 114, 223, 246, 487, 626], "highest_polar_longitudinal_frequency_cm-1": 601}, "structure": {"cell": {"a": 5.722, "c": 6.369}, "sites": [["In", "2d", "1/3", "2/3", 0.4284], ["Hf", "1a", 0, 0, 0], ["F", "6i", 0.1637, 0.8363, 0.1833]], "relaxed_in": "r²SCAN+rVV10", "starting_structure": "a calculated one, made by putting other elements into a structure from the Materials Project or the Crystallography Open Database and relaxing it with the learned potential PET-OMat"}, "ground_state": {"method": "r²SCAN+rVV10", "program": "dft", "energy_above_hull_meV_per_atom": 66, "magnetic_order": "none"}, "notes_on_the_results": {"notes": ["Of the 6.15 that the ions add to the mean permittivity, 1.80 comes from the vibration at 78 cm⁻¹ (kinetic energy 53% F and 39% In), 1.26 from that at 148 cm⁻¹ (48% In and 45% F) and 1.16 from that at 444 cm⁻¹ (87% F and 13% Hf).", "The lowest optical vibration's kinetic energy is 92% F, and the highest one's 99% F.", "The lowest frequency is too near zero to tell whether the crystal would distort, since for such a vibration a real one under 28 cm⁻¹ can't be told from an imaginary one.", "The structure's symmetry forbids piezoelectricity.", "The remaining notes are on the crystal's structure and ground state.", "At its size, the gap in r²SCAN+rVV10 is typically 20 to 40% too narrow, by our tests, and can be under half the real one."]}, "run_times": {"this_property": ["r²SCAN+rVV10 finite-difference Γ-point phonons with their ground state (9 atoms, 5×5×5 k-mesh): 34 s on 16 vCPUs (AMD EPYC).", "r²SCAN DFPT permittivity and Born charges with their ground state (9 atoms, 5×5×5 k-mesh, further k-points of its own for the field's response): 26 s on 16 vCPUs (AMD EPYC).", "Together these used 16 vCPU-minutes."]}}